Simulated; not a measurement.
{"subject": "A step of wet etching: the Si–Si bond of Si(SiH₃)(OH)₂–SiH₃, attacked in water by HF, with 3 further water molecules", "context": "The cluster is a free molecule that stands for one site of silicon, with no lattice to hold it. The etchant is met in dilute HF. Clusters and etchants are crossed systematically, so this needn't be a workable etch, and one step's rate isn't a film's etch rate.", "cluster_smiles": "O[Si:1](O)([SiH3])[SiH3:2]", "etchant_smiles": "[FH:3]", "numbered_atoms": "1 is the centre, 2 leaves it, and 3 or an atom like it attacks. Protons on N, O, S and halogens are free to move, so the names are of the starting forms.", "total_charge": 0, "method": {"search": "A learned potential (OrbMol-v2), with a correction for the solvent that we fitted to DFT, searched at random for the complexes, intermediates and saddles, with protons passing directly or by way of the other molecules. It kept only paths on which the named etchant breaks the named bond, though a water may bind the centre too, and which leave the cluster's other bonds whole. So an attack by another of the molecules, on another bond or on a capping group may be faster. Most of that search ran on a quicker network that we taught to copy the potential, which then refined the lowest. All structures are closed shells, so no path by way of radicals, or of the solid's own electrons and holes, was searched.", "structures_and_vibrations": "B3LYP-D4 in PySCF, in a C-PCM continuum of water with SMD's radii (but at least 2 Å for metals), then converged the lowest candidates, followed each saddle downhill to both its ends by relaxations in short steps, and gave the vibrations, by differences of its forces. Its basis is def2-SVP on H to F, and def2-TZVP on heavier atoms without the main groups' f functions, with diffuse functions on N, chalcogens and halogens. Every structure, vibration and energy here is from DFT or beyond. ", "energies": "Final energies are single points by PySCF, in the def2-TZVPD basis with density fitting, in SMD's continuum of water at 25 °C, with SMD18's radii for Br and I and at least 2 Å for each metal. Elements past Kr have def2's scalar-relativistic core potentials, and there is no other relativity, no spin–orbit coupling and no counterpoise correction. The second continuum is C-PCM, with 1.2 times the van der Waals radii (1.32 Å for H, and at least 2.4 Å for metals) and no surface tensions. The values in a vacuum are on the same structures. There most ions with two or more negative charges don't bind their last electrons, which only the basis holds in. CCSD(T) is a composite estimate of its basis limit in a vacuum, with ωB97M-V's solvation energy added: Hartree–Fock in quadruple zeta, MP2's correlation extrapolated from triple and quadruple zeta (both by PySCF), and Psi4's DLPNO-CCSD(T) less its local MP2 in triple zeta, with its normal cut-offs, but for a tight one on pairs and looser ones on triples. The bases are jun-cc-pV(n+d)Z for H, B to F and Al to Cl, cc-pwCVnZ for the d block, and aug-cc-pwCVnZ less its highest diffuse shell for the heavier p block, with core potentials from Cu on. The d block's outer cores and the heavier p block's d shells are correlated, and other cores are frozen. On 14 small reactions of ours, the local approximation was 0.014 eV (0.6% of their mean size) from canonical CCSD(T) on average, and at most 0.04 eV (3%), and bound every complex a little too weakly.", "charges_and_bond_orders": "Charges, Wiberg's bond orders (both in intrinsic atomic orbitals) and frontier levels are ωB97M-V's in SMD. Atoms are numbered by their lines in that point's own structure, and angles are in degrees.", "free_energies": "A free energy adds to each method's energy the zero-point and thermal terms of a rigid rotor and harmonic oscillator, with Grimme's free-rotor entropy for soft modes, at 1 mol/L. Each state is the lowest arrangement that was found for it, with no symmetry number or entropy of conformers, so values are for one bond. Changes of conformer and of hydrogen bonds, the moves of protons away from an intermediate's centre or within the reactants' and products' complexes, and a metal's uptake of water are all taken to be fast.", "barriers_and_rates": "The barrier is the largest rise in free energy along the path, from the separate reactants, their complex, or any intermediate that is reached before that rise's top. B3LYP-D4, with estimated thermal terms, judges which minima off the path are so reached. But where such a minimum seemed deep enough to raise the barrier, and its way in lay within about 30 kJ/mol of that top, ωB97M-V at 25 °C settles it for all methods. Every method's barrier is along the path that is lowest by ωB97M-V, which needn't be its own lowest. Rates are Eyring's, with no tunnelling or recrossing. The continuum is that of pure water at 25 °C at every temperature, which is a rough stand-in for a hot or concentrated bath, and its own entropy is counted in the energy. Bringing molecules together costs a gas's entropy here, so a barrier from the separate reactants probably grows too fast with temperature, by roughly 15 kJ/mol in 100 K, and these rates give no reliable activation energy."}, "known_errors": "These calculations missed their check against measurements, in every method. On 31 measured rates of molecules in water, ωB97M-V's barriers are 13 kJ/mol (17%) off on average, which is over a hundredfold in rate. It orders 49 of 53 clearly different pairs of molecules' rates rightly, but its differences are about as far off as the measured ones are large. Against 19 etch rates of Si, Ge and their compounds, each taken as one site's barrier, it's 27 kJ/mol (30%) off, and orders only 16 of 21 clear pairs rightly, so it doesn't predict selectivities. Its 22 activation energies are 30 kJ/mol (51%) too low on average. No molecule tested an oxidation, fluoride's attack on Si, or any bond of Si or Ge but Si–O, and nothing tested HfO₂, ZrO₂, a low-k film or any III–V compound but AlN. For Si–Si and Si–H bonds, ωB97M-V's barriers are 4 kJ/mol (5%) off on average against five etch rates of silicon, in baths with no oxidant. In our own tests, three new searches in place of the one, with an earlier and less thorough way of following them up, moved 102 barriers by 4 kJ/mol (6%) on average, 13 of them by over 10, and by at most 26. Converging and vibrating the structures again in a triple-zeta basis on every atom moved 21 smaller cases' barriers by 1.2 kJ/mol (1.4%) on average, and by at most 4. The forces leave out the grid's response. Adding it, on a finer grid, moved 34 structures' free energies by 0.3 kJ/mol on average (0.4% of a typical barrier), and by at most 3.", "separate_reactants": {"about": "The zero of every level is the cluster alone at 1 mol/L, and the etchant together with its waters at 1 mol/L, each in the continuum.", "cluster": {"centre": "Si2", "centre's_charge": 1.08, "centre's_neighbours": [{"atoms": "Si2–Si5", "group": "SiH₃, which leaves", "length_ang": 2.353, "bond_order": 0.93, "charge": 0.33}, {"atoms": "Si2–O1", "group": "OH", "length_ang": 1.664, "bond_order": 0.75, "charge": -0.91, "hydrogen_bonds_accepted": 0, "angle_from_the_leaving_atom": 111}, {"atoms": "Si2–O3", "group": "OH", "length_ang": 1.664, "bond_order": 0.75, "charge": -0.91, "hydrogen_bonds_accepted": 0, "angle_from_the_leaving_atom": 104}, {"atoms": "Si2–Si4", "group": "SiH₃", "length_ang": 2.353, "bond_order": 0.93, "charge": 0.33, "angle_from_the_leaving_atom": 115}], "highest_filled_eV": -9.265, "lowest_empty_eV": 0.773}, "etchant_with_its_waters": {"molecules": "HF + 3 H₂O", "highest_filled_eV": -11.694}}, "mechanism": "associative: the centre takes a new group, and the bond breaks afterwards", "lowest_path_found": [{"point": "the reactants' complex", "molecules": "Si₃H₈O₂ + HF + 3 H₂O", "free_energy_at_25_C_kJ_per_mol": {"ωB97M-V": 19.7, "PBE0-D3(BJ)": 15.3, "r²SCAN-D4": 14.6, "LC-ωPBE-D3(BJ)": 20.2, "CCSD(T)": 20.8, "ωB97M-V in C-PCM": 20.6}, "energy_without_thermal_terms_by_ωB97M-V_kJ_per_mol": -34.8, "centre": "Si2", "centre's_charge": 1.06, "centre's_neighbours": [{"atoms": "Si2–Si5", "group": "SiH₃, which leaves", "length_ang": 2.354, "bond_order": 0.93, "charge": 0.32}, {"atoms": "Si2–O1", "group": "OH", "length_ang": 1.658, "bond_order": 0.77, "charge": -0.92, "hydrogen_bonds_accepted": 0, "angle_from_the_leaving_atom": 111}, {"atoms": "Si2–O3", "group": "OH", "length_ang": 1.665, "bond_order": 0.75, "charge": -0.9, "hydrogen_bonds_accepted": 1, "angle_from_the_leaving_atom": 104}, {"atoms": "Si2–Si4", "group": "SiH₃", "length_ang": 2.353, "bond_order": 0.94, "charge": 0.34, "angle_from_the_leaving_atom": 115}]}, {"point": "saddle 1", "what": "Between the two ends of its descents, Si2–F6 forms, H18 moves from F6 to O8 and H21 moves from O8 to O9.", "unstable_mode_per_cm": "202i", "that_mode_mostly_changes": ["O8–H21", "O9–H21"], "free_energy_at_25_C_kJ_per_mol": {"ωB97M-V": 55.6, "PBE0-D3(BJ)": 56.4, "r²SCAN-D4": 48.1, "LC-ωPBE-D3(BJ)": 56.5, "CCSD(T)": 71.6, "ωB97M-V in C-PCM": 65.3}, "energy_without_thermal_terms_by_ωB97M-V_kJ_per_mol": -1.1, "centre": "Si2", "centre's_charge": 1.09, "centre's_neighbours": [{"atoms": "Si2–Si5", "group": "SiH₃, which leaves", "length_ang": 2.343, "bond_order": 0.93, "charge": 0.33}, {"atoms": "Si2–O1", "group": "OH", "length_ang": 1.698, "bond_order": 0.67, "charge": -0.87, "hydrogen_bonds_accepted": 1, "angle_from_the_leaving_atom": 117}, {"atoms": "Si2–O3", "group": "OH", "length_ang": 1.708, "bond_order": 0.66, "charge": -0.94, "hydrogen_bonds_accepted": 0, "angle_from_the_leaving_atom": 99}, {"atoms": "Si2–Si4", "group": "SiH₃", "length_ang": 2.346, "bond_order": 0.92, "charge": 0.33, "angle_from_the_leaving_atom": 119}, {"atoms": "Si2–F6", "group": "F", "length_ang": 2.181, "bond_order": 0.2, "charge": -0.68, "hydrogen_bonds_accepted": 1, "angle_from_the_leaving_atom": 79}], "other_changing_bonds": [{"atoms": "F6–H18", "length_ang": 1.474, "bond_order": 0.18}, {"atoms": "O8–H18", "length_ang": 1.023, "bond_order": 0.66}, {"atoms": "O8–H21", "length_ang": 1.303, "bond_order": 0.34}, {"atoms": "O9–H21", "length_ang": 1.131, "bond_order": 0.5}]}, {"point": "intermediate 1", "what": "an adduct", "molecules": "Si₃H₈O₂F⁻ + H₃O⁺ + 2 H₂O", "free_energy_at_25_C_kJ_per_mol": {"ωB97M-V": 37.4, "PBE0-D3(BJ)": 38.6, "r²SCAN-D4": 33.2, "LC-ωPBE-D3(BJ)": 40.1, "CCSD(T)": 47.7, "ωB97M-V in C-PCM": 43.3}, "energy_without_thermal_terms_by_ωB97M-V_kJ_per_mol": -21.1, "centre": "Si2", "centre's_charge": 1.14, "centre's_neighbours": [{"atoms": "Si2–Si5", "group": "SiH₃, which leaves", "length_ang": 2.356, "bond_order": 0.91, "charge": 0.31}, {"atoms": "Si2–O1", "group": "OH", "length_ang": 1.709, "bond_order": 0.67, "charge": -0.87, "hydrogen_bonds_accepted": 1, "angle_from_the_leaving_atom": 119}, {"atoms": "Si2–O3", "group": "OH", "length_ang": 1.833, "bond_order": 0.49, "charge": -0.84, "hydrogen_bonds_accepted": 1, "angle_from_the_leaving_atom": 92}, {"atoms": "Si2–Si4", "group": "SiH₃", "length_ang": 2.358, "bond_order": 0.91, "charge": 0.3, "angle_from_the_leaving_atom": 122}, {"atoms": "Si2–F6", "group": "F", "length_ang": 1.793, "bond_order": 0.41, "charge": -0.67, "hydrogen_bonds_accepted": 0, "angle_from_the_leaving_atom": 86}]}, {"point": "saddle 2", "what": "Between the two ends of its descents, Si2–Si5 breaks, H11 moves from O3 to Si5 and H20 moves from O7 to O3.", "unstable_mode_per_cm": "51i", "that_mode_mostly_changes": ["Si5–H11", "Si2–Si5"], "free_energy_at_25_C_kJ_per_mol": {"ωB97M-V": 70.8, "PBE0-D3(BJ)": 73.2, "r²SCAN-D4": 69.5, "LC-ωPBE-D3(BJ)": 91.0, "CCSD(T)": 82.8, "ωB97M-V in C-PCM": 81.0}, "energy_without_thermal_terms_by_ωB97M-V_kJ_per_mol": 9.1, "centre": "Si2", "centre's_charge": 1.53, "centre's_neighbours": [{"atoms": "Si2–Si5", "group": "SiH₃, which leaves", "length_ang": 3.378, "bond_order": 0.13, "charge": -0.26}, {"atoms": "Si2–O1", "group": "OH", "length_ang": 1.656, "bond_order": 0.73, "charge": -0.87, "hydrogen_bonds_accepted": 1, "angle_from_the_leaving_atom": 77}, {"atoms": "Si2–O3", "group": "OH", "length_ang": 1.666, "bond_order": 0.7, "charge": -0.87, "hydrogen_bonds_accepted": 1, "angle_from_the_leaving_atom": 75}, {"atoms": "Si2–Si4", "group": "SiH₃", "length_ang": 2.332, "bond_order": 0.92, "charge": 0.33, "angle_from_the_leaving_atom": 77}, {"atoms": "Si2–F6", "group": "F", "length_ang": 1.627, "bond_order": 0.6, "charge": -0.59, "hydrogen_bonds_accepted": 0, "angle_from_the_leaving_atom": 172}], "other_changing_bonds": [{"atoms": "Si5–H11", "length_ang": 2.58, "bond_order": 0.07}]}, {"point": "the products' complex", "molecules": "Si₂H₅O₂F + SiH₄ + 3 H₂O", "free_energy_at_25_C_kJ_per_mol": {"ωB97M-V": -116.5, "PBE0-D3(BJ)": -93.4, "r²SCAN-D4": -107.7, "LC-ωPBE-D3(BJ)": -100.9, "CCSD(T)": -113.3, "ωB97M-V in C-PCM": -116.4}, "energy_without_thermal_terms_by_ωB97M-V_kJ_per_mol": -163.8, "centre": "Si2", "centre's_charge": 1.59, "centre's_neighbours": [{"atoms": "Si2–Si5", "group": "SiH₄, which leaves", "length_ang": 4.178, "bond_order": 0, "charge": 0.57}, {"atoms": "Si2–O1", "group": "OH", "length_ang": 1.633, "bond_order": 0.78, "charge": -0.93, "hydrogen_bonds_accepted": 0}, {"atoms": "Si2–O3", "group": "OH", "length_ang": 1.622, "bond_order": 0.81, "charge": -0.93, "hydrogen_bonds_accepted": 0}, {"atoms": "Si2–Si4", "group": "SiH₃", "length_ang": 2.339, "bond_order": 0.91, "charge": 0.29}, {"atoms": "Si2–F6", "group": "F", "length_ang": 1.631, "bond_order": 0.59, "charge": -0.6, "hydrogen_bonds_accepted": 0}]}], "barrier": {"at_25_C_kJ_per_mol": {"ωB97M-V": 70.8, "PBE0-D3(BJ)": 73.2, "r²SCAN-D4": 69.5, "LC-ωPBE-D3(BJ)": 91.0, "CCSD(T)": 82.8, "ωB97M-V in C-PCM": 81.0}, "range_over_the_methods_kJ_per_mol": 21.5, "that_range_as_percent_of_ωB97M-V's_barrier": 30, "by_ωB97M-V_it_runs": "from the separate reactants to saddle 2", "its_parts_by_ωB97M-V_kJ_per_mol": {"energy_in_a_vacuum": 23.0, "the_continuum": -13.9, "zero_point_energy": 9.3, "thermal_enthalpy": -2.0, "minus_T_times_entropy": 54.4}, "the_same_rise_by_the_structures'_B3LYP-D4_kJ_per_mol": 89.1}, "rates": [{"celsius": 25, "barrier_by_ωB97M-V_kJ_per_mol": 70.8, "log10_of_the_rate_per_second_with_1_mol_per_L_of_etchant": {"ωB97M-V": 0.4, "PBE0-D3(BJ)": 0.0, "r²SCAN-D4": 0.6, "LC-ωPBE-D3(BJ)": -3.1, "CCSD(T)": -1.7, "ωB97M-V in C-PCM": -1.4}, "log10_of_the_dilute_rate_constant_from_the_separate_reactants_by_ωB97M-V_L_per_mol_s": 0.4}, {"celsius": 80, "barrier_by_ωB97M-V_kJ_per_mol": 81.2, "log10_of_the_rate_per_second_with_1_mol_per_L_of_etchant": {"ωB97M-V": 0.9, "PBE0-D3(BJ)": 0.5, "r²SCAN-D4": 1.0, "LC-ωPBE-D3(BJ)": -2.1, "CCSD(T)": -0.9, "ωB97M-V in C-PCM": -0.7}}], "net_reaction": {"about": "That bond's reaction with the neutral reagent, between separate molecules in the continuum with no explicit water, each at 1 mol/L but for water, which is pure. Against eight measured equilibria, ωB97M-V's net reactions are 28 kJ/mol (109%) too favourable for the four in which HF replaces a borate's OH, and 6 (47%) off on average for the rest. Against the NBS tables (Wagman et al., J. Phys. Chem. Ref. Data 11, Suppl. 2, 1982), ωB97M-V in SMD hydrates a lone HF 14 kJ/mol (43%) too weakly, and a water 4 kJ/mol (16%) too strongly, which by itself makes the side with HF too high.", "smiles": "F + O[Si](O)([SiH3])[SiH3] >> O[Si](O)(F)[SiH3] + [SiH4]", "free_energy_at_25_C_kJ_per_mol": {"ωB97M-V": -163.4, "PBE0-D3(BJ)": -140.1, "r²SCAN-D4": -158.7, "LC-ωPBE-D3(BJ)": -147.7, "CCSD(T)": -158.3, "ωB97M-V in C-PCM": -165.0}, "energy_without_thermal_terms_by_ωB97M-V_kJ_per_mol": -156.4}, "other_saddles_or_held_points": {"about": "These are the structures' own B3LYP-D4 energies, with no thermal terms, above the reactants' complex. None is on the paths above.", "list": [{"between": ["the reactants' complex", "an adduct"], "is_a_saddle": true, "energy_kJ_per_mol": 56.3, "changing_bonds_ang": ["O–H 1.55", "Si–F 2.03", "F–H 1.47", "O–H 1.02", "O–H 1.21", "O–H 1.02", "O–H 1.20"]}, {"between": ["the products' complex", "an intermediate with the bond broken and a new group on the centre"], "is_a_saddle": true, "energy_kJ_per_mol": 62.7, "changing_bonds_ang": ["O–H 1.16", "Si–H 1.94", "O–H 1.08", "O–H 1.39"]}, {"between": ["an intermediate with the bond broken and a new group on the centre", "an adduct"], "is_a_saddle": true, "energy_kJ_per_mol": 80.7, "changing_bonds_ang": ["O–H 1.54", "Si–Si 3.36", "O–H 1.03"]}, {"between": ["the products' complex", "an adduct"], "is_a_saddle": true, "energy_kJ_per_mol": 99.2, "changing_bonds_ang": ["Si–Si 3.37", "O–H 1.55", "Si–H 2.85", "O–H 1.08", "O–H 1.03", "O–H 1.40"]}]}, "starts_in_the_search": 8257, "series": ["Si–SiH₃, with OH or SiH₃ on the centre, in which what changes is the number of SiH₃ groups on the centre", "Si(SiH₃)–SiH₃, with H or OH on the centre, in which what changes is the number of OH groups on the centre", "Si(SiH₃)–SiH₃, with OH or F on the centre, in which what changes is the number of F groups on the centre", "M(OH)₂ with two M′H₃ groups, one of which leaves, in which what changes is the elements M and M′", "Si(SiH₃)(OH)₂–SiH₃ with each etchant"], "structures_ang": {"the separate cluster": ["O -1.272 -1.494 0.429", "Si -0.250 -0.180 0.429", "O -0.117 0.490 1.946", "Si -1.259 1.321 -1.077", "Si 1.951 -0.820 -0.104", "H -1.014 -2.288 0.924", "H -0.899 0.903 2.347", "H -2.605 1.724 -0.587", "H -0.422 2.542 -1.217", "H -1.409 0.693 -2.417", "H 2.867 0.349 -0.034", "H 1.998 -1.378 -1.482", "H 2.433 -1.861 0.844"], "the reactants' complex": ["O 1.518 0.430 -0.148", "Si 0.434 0.203 1.086", "O -1.122 0.107 0.503", "Si 0.684 2.080 2.483", "Si 0.790 -1.880 2.124", "F -1.990 0.611 -3.161", "O -2.143 2.169 -0.869", "O -1.283 -1.295 -1.877", "O 1.452 -1.614 -2.003", "H 1.581 -0.281 -0.830", "H -1.506 0.921 0.069", "H 0.373 3.330 1.737", "H -0.240 1.983 3.644", "H 2.076 2.173 2.999", "H 0.680 -2.975 1.121", "H 2.148 -1.937 2.728", "H -0.209 -2.126 3.199", "H -1.303 -0.932 -0.958", "H -2.104 1.763 -1.761", "H -1.539 2.927 -0.909", "H -1.670 -0.226 -2.642", "H -0.326 -1.482 -2.037", "H 1.921 -1.487 -2.844", "H 1.777 -2.460 -1.655"], "saddle 1": ["O -0.555 1.478 -0.374", "Si -0.841 0.045 -1.240", "O -0.443 0.633 -2.793", "Si -3.109 -0.541 -1.368", "Si 0.776 -1.643 -1.080", "F -1.225 -0.725 0.763", "O 2.055 2.039 0.099", "O 0.325 -0.609 2.717", "O 2.315 0.717 2.268", "H -0.840 1.392 0.550", "H -0.999 1.348 -3.139", "H -3.915 0.149 -0.322", "H -3.292 -2.008 -1.181", "H -3.730 -0.200 -2.683", "H 1.693 -1.411 0.068", "H 1.630 -1.764 -2.298", "H 0.132 -2.970 -0.875", "H -0.301 -0.669 1.911", "H 2.588 1.657 -0.616", "H 1.110 1.887 -0.165", "H 1.385 0.103 2.461", "H 0.596 -1.519 2.922", "H 2.420 1.361 2.990", "H 2.225 1.250 1.388"], "intermediate 1": ["O -0.304 -1.128 -1.688", "Si -0.696 0.460 -1.195", "O 0.966 0.654 -0.446", "Si -0.384 2.214 -2.740", "Si -1.764 0.794 0.879", "F -2.342 0.248 -1.875", "O 0.616 -2.942 0.117", "O 0.937 -0.485 3.666", "O 1.811 -0.936 1.232", "H -1.024 -1.535 -2.195", "H 1.692 0.730 -1.086", "H -0.854 1.839 -4.105", "H -1.179 3.410 -2.333", "H 1.031 2.670 -2.875", "H -0.874 1.126 2.030", "H -2.749 1.909 0.775", "H -2.541 -0.419 1.271", "H 0.269 -2.360 -0.609", "H 1.467 -0.745 2.163", "H 1.210 -3.574 -0.317", "H 0.252 0.204 3.642", "H 1.625 -0.133 4.253", "H 1.434 -0.192 0.527", "H 1.403 -1.808 0.908"], "saddle 2": ["O -0.793 -1.099 -1.173", "Si -0.069 -1.742 0.171", "O -0.043 -0.691 1.464", "Si 1.908 -2.914 -0.223", "Si 2.075 0.713 -0.715", "F -1.237 -2.765 0.655", "O -1.859 1.268 1.426", "O -0.386 3.217 0.678", "O -3.054 0.482 -0.680", "H -0.236 -0.506 -1.710", "H 0.743 -0.107 1.337", "H 1.652 -4.384 -0.251", "H 2.879 -2.625 0.860", "H 2.466 -2.514 -1.537", "H 1.383 0.650 -2.081", "H 1.856 2.216 -0.501", "H 3.506 0.801 -1.215", "H 0.431 2.858 0.273", "H -2.426 1.000 0.601", "H -1.222 0.503 1.556", "H -0.079 3.770 1.416", "H -1.274 2.072 1.147", "H -3.851 -0.048 -0.517", "H -2.368 -0.157 -0.982"], "the products' complex": ["O 2.080 -0.805 0.211", "Si 0.928 -1.873 -0.231", "O -0.132 -1.283 -1.308", "Si -0.211 -2.865 1.555", "Si -2.511 0.460 0.204", "F 1.803 -3.040 -0.961", "O 1.416 1.534 1.404", "O 0.556 2.837 -0.904", "O 0.462 0.843 -2.749", "H 1.830 0.037 0.672", "H 0.494 1.603 -2.111", "H -0.755 -1.810 2.449", "H -1.334 -3.706 1.065", "H 0.722 -3.717 2.338", "H -2.873 -0.976 0.270", "H -2.413 0.897 -1.208", "H -3.572 1.251 0.880", "H 0.682 1.439 2.034", "H 2.137 1.939 1.911", "H -1.227 0.687 0.903", "H 0.884 2.436 -0.066", "H 0.090 -0.484 -1.875", "H 1.196 3.534 -1.117", "H -0.252 1.060 -3.368"]}, "run_times": ["search by a learned potential (OrbMol-v2) plus a model of solvation (24 atoms): 746 s on 32 vCPUs (AMD EPYC).", "convergence of saddles, with the descents to their ends, by B3LYP-D4 in C-PCM water, in PySCF, 6 runs (24 atoms): 455 to 866 s each on 8 vCPUs (AMD EPYC).", "relaxation of the lowest candidates by B3LYP-D4 in C-PCM water, in PySCF, 3 runs (24 atoms): 253 to 326 s each on 8 vCPUs (AMD EPYC).", "vibrations by B3LYP-D4 in C-PCM water, in PySCF, 5 runs (24 atoms): 450 to 778 s each on 16 vCPUs (AMD EPYC).", "search by a learned potential (OrbMol-v2) plus a model of solvation, 2 runs (11 to 13 atoms): 25 to 238 s each on 16 vCPUs (AMD EPYC).", "relaxation of the lowest candidates by B3LYP-D4 in C-PCM water, in PySCF, 5 runs (2 to 13 atoms): 12 to 117 s each on 4 vCPUs (AMD EPYC).", "vibrations by B3LYP-D4 in C-PCM water, in PySCF, 5 runs (2 to 13 atoms): 7 to 368 s each on 4 vCPUs (AMD EPYC).", "search by a learned potential (OrbMol-v2) plus a model of solvation, 3 runs (2 to 10 atoms): 11 to 263 s each on 4 vCPUs (AMD EPYC).", "def2-TZVPD single points in PySCF, in four functionals in SMD water, and in ωB97M-V also in C-PCM and a vacuum, 10 runs (2 to 24 atoms): 11 to 636 s each on 4 vCPUs (AMD EPYC, Intel Xeon)."]}